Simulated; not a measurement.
{"formula": "B8O", "space_group": "Pm", "property": "relaxed structure and formation energy", "method": {"name": "r²SCAN", "program": "dft", "known_error": "On alloys and other crystals with few anions or none in our tests, it missed measured formation enthalpies by 0.05 eV per atom and volumes by 1.5% on average. Its competing phases and elements may have used any of our builds. Put on one zero, their energies agreed within 0.13 meV per atom in nine of ten, but about one magnetic run in fifty ended in another state."}, "notes": ["A learned potential took the relaxation's first steps, and DFT finished it. No distortion of lower symmetry was looked for, except any that an order of spins or orbitals brings, so the crystal may be unstable against one.", "The hull is built from a list of measured and predicted phases of these elements, in the same method. Most of those were relaxed by a learned potential and then loosely by DFT, which in a few left the potential's cell as it was.", "A label such as B1 counts that element's sites, in the structure's order.", "The formation energy is relative to α-rhombohedral B and O₂ molecules.", "The relaxed crystal is itself among the listed phases, one from the Materials Project.", "The gap in r²SCAN is typically 20 to 30% too narrow, by our tests."], "caution": "Some of these results are doubtful; see the notes after them.", "values": {"formation_energy_eV_per_atom": -0.565, "energy_above_hull_meV_per_atom": 20, "cohesive_energy_eV_per_atom": 6.38, "band_gap_eV": 2.19, "density_g_per_cm3": 2.57, "volume_Å3_per_atom": 7.37, "magnetic_order": "none", "dimensions_of_bonding": 3, "is_polar": true, "nearest_neighbours_Å": {"B–O": 1.45, "B–B": 1.68}, "neighbours": {"B1, B5, B6, B9, B12, B13 and B16": "6 B at 1.68 to 1.83 Å", "B2, B3, B8, B10, B14 and B15": "1 O at 1.45 to 1.49 Å and 5 B at 1.73 to 1.80 Å", "B4": "6 B at 1.68 to 1.84 Å", "B7 and B11": "5 B at 1.77 to 1.84 Å", "O1 and O3": "3 B at 1.47 to 1.49 Å", "O2": "3 B (1 at 1.45 and 2 at 1.46 Å)"}, "lowest_mixture_of_other_formulas": [{"formula": "B6O", "space_group": "R-3m", "share_of_atoms": 0.778, "formation_energy_eV_per_atom": -0.753, "structure_is_from": "the Materials Project"}, {"formula": "B", "share_of_atoms": 0.222}], "energy_above_that_mixture_meV_per_atom": 20}, "structure": {"cell": {"a": 5.121, "b": 5.3, "c": 7.338, "beta": 92.4}, "sites": [["B", "1a", 0, 0, 0], ["B", "1a", 0.2106, 0, 0.2024], ["B", "1a", 0.4521, 0, 0.7972], ["B", "1a", 0.6708, 0, 0.9961], ["B", "1b", 0.156, 0.5, 0.5068], ["B", "1b", 0.4852, 0.5, 0.5048], ["B", "1b", 0.6804, 0.5, 0.72], ["B", "1b", 0.9502, 0.5, 0.3018], ["B", "2c", 0.1636, 0.169, 0.8324], ["B", "2c", 0.1951, 0.2651, 0.0609], ["B", "2c", 0.4758, 0.2799, 0.9285], ["B", "2c", 0.5044, 0.1698, 0.1641], ["B", "2c", 0.6579, 0.3337, 0.3352], ["B", "2c", 0.681, 0.2391, 0.5662], ["B", "2c", 0.9648, 0.2373, 0.443], ["B", "2c", 0.986, 0.3345, 0.6756], ["O", "1a", 0.0869, 0, 0.3827], ["O", "1a", 0.5645, 0, 0.6191], ["O", "1b", 0.0735, 0.5, 0.1232]], "relaxed_in": "r²SCAN", "before_relaxation": {"source": "a calculated one from the Materials Project", "space_group": "Pm", "cell": {"a": 5.122, "b": 5.305, "c": 7.341, "beta": 92.46}, "sites": [["B", "1a", 0, 0, 0], ["B", "1a", 0.2108, 0, 0.2025], ["B", "1a", 0.452, 0, 0.7974], ["B", "1a", 0.6709, 0, 0.9963], ["B", "1b", 0.1559, 0.5, 0.507], ["B", "1b", 0.485, 0.5, 0.5048], ["B", "1b", 0.6804, 0.5, 0.7202], ["B", "1b", 0.95, 0.5, 0.302], ["B", "2c", 0.1635, 0.169, 0.8324], ["B", "2c", 0.1952, 0.2649, 0.0609], ["B", "2c", 0.4761, 0.2798, 0.9287], ["B", "2c", 0.5046, 0.1696, 0.1642], ["B", "2c", 0.6576, 0.3338, 0.3352], ["B", "2c", 0.6809, 0.2394, 0.5663], ["B", "2c", 0.9647, 0.2376, 0.4432], ["B", "2c", 0.986, 0.3346, 0.6758], ["O", "1a", 0.0864, 0, 0.3826], ["O", "1a", 0.565, 0, 0.6195], ["O", "1b", 0.0741, 0.5, 0.1236]]}}, "notes_on_the_results": {"notes": ["Another structure of this formula, one from the Materials Project in space group Cm, is level with the crystal, and has nearly the same volume.", "No moments survive from a start with parallel spins.", "Whether the band gap is direct is left open, since the calculated cell is nearly 2 copies of a smaller one, whose bands it folds together."]}, "run_times": {"relaxation_and_ground_state": ["The learned potential PET-MAD, first guess at the structure, which DFT may not use (27 atoms): 21 s on 4 vCPUs (AMD EPYC).", "r²SCAN single point, 2 runs (27 atoms): 9 s (54 k-points, spin-polarised) and 12 s (200 k-points) on 16 vCPUs (AMD EPYC).", "r²SCAN relaxation (27 atoms, 54 k-points, 6 steps): 9 s on 16 vCPUs (AMD EPYC).", "r²SCAN single point with band energies, 2 runs (27 atoms, 48 k-points): 7 s (bands at 31 k-points) and 13 s (bands at 122 k-points) on 16 vCPUs (AMD EPYC).", "Together these used 15 vCPU-minutes."]}}